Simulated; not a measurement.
{"step": "NH3* + O* → NH2* + OH*", "face": "HfN(100)", "about": "Part of a network of reactions for the thermal atomic layer deposition of HfN on itself. The slab was cut from the crystal at rev-vdW-DF2's lattice (a = 4.529 Å), and is 6.9 Å thick, with its lowest 50% of atoms held and Hf and N outermost. In rev-vdW-DF2 it had the lowest surface energy of 6 endings with the film's own formula, of 6 low-index faces that aren't polar, each in its smallest cell. In rev-vdW-DF2's tests of this slab with Cl, CO and an adatom, a finer k-mesh than the energies' moved an energy of adsorption by up to 0.02 eV (1.1%), a wider cell (where the site was the same) by 0.01 eV (0.6%), and more held layers by 0.07 eV (3.0%), where the percentages are of those energies' mean size. Its low work function can bring the program's warning of density in the vacuum, but 7.5 Å more vacuum moved the energies of NH₃, NH₂ and Br by at most 0.001 eV (0.1% of their binding). Vibrations are taken on a rigid slab, so by the reduced mass the stretch of a bond to one of its N, other than H's, can be a quarter or more too low.", "method": "Plane-wave PAW DFT in our DFT code. rev-vdW-DF2 made the structures and vibrations, from starts that learned potentials proposed, and r²SCAN+rVV10, optB88-vdW and RPBE are single points on those structures. optB88-vdW is close kin to rev-vdW-DF2, so their agreement shows little, and RPBE has no dispersion, so it binds large fragments too weakly. A star marks what is adsorbed. Each fragment is alone in its cell on a clean face, where a film that grows is crowded and rough. Energies are electronic, with no zero-point energy unless they say so. The slab is Hf40N40, with its lowest 40 atoms held, in a cell of 1.03 nm² by 22.5 Å, with a dipole correction. Its k-mesh is 2×2 shifted for structures and 3×3 for energies, which are extrapolated from a Gaussian smearing of 0.2 eV. Each energy had a search for lower electronic states. rev-vdW-DF2's also tested for a magnet, and the other methods have spin only where it found one. Wavenumbers are with the slab held still, so by the reduced mass the stretch of a bond to one of its atoms is too low, by up to about half where that atom is much the lighter. Reactants and products are each at their lowest found, and apart, from runs that aren't among those timed here. Atoms count as bonded within 1.22 times the sum of their covalent radii plus 0.1 Å, and hollows of different stacking aren't told apart.", "search": "The learned potential PET-MAD began 18 scans and 40 guesses with the bonds half made, and refined the lowest, which it also tried at 24 other places. Another learned potential climbed from 32 copies of the lowest tops. DFT tried 1 of the lowest paths, and a lower one may exist. Moves between sites and conformers are taken to be faster than the step. One calculator jumped between all these structures, which is the likely cause of any warning on its trajectory's energy.", "known_errors": ["Against 15 barriers of small molecules on Ru, Rh, Ir and NiAl, derived from measurements (three are those of functionals that match molecular beams, one of them RPBE), the mean absolute error was 0.41 eV (46% of the mean size) in rev-vdW-DF2, 0.50 (55%) in r²SCAN+rVV10, 0.35 (39%) in optB88-vdW and 0.16 (18%) in RPBE. On average rev-vdW-DF2 put the 7 from the gas 0.56 eV (77%) too low, the 5 splittings on the surface 0.29 eV (31%) too low and the 3 recombinations 0.28 eV (22%) too high. In rev-vdW-DF2, 29 differences between them of over 0.2 eV (0.87 on average) were 58% off, and 86% had the right sign. So rev-vdW-DF2 missed our pass mark (0.2 eV and 25%, with differences under 50% off and 85% right in sign). RPBE met it. Trends between faces are barely tested. No measured case had a halogen, a precursor or a large ligand, or was on Mo or a silicide.", "A random 162 steps were searched again on PET-MAD alone, about three times as hard and from another seed. In rev-vdW-DF2 its top was over 0.1 eV lower (about 14% of a typical barrier) in 24, and that much higher in 11. Only 10 of the lower ones were converged saddles that lead to the products, and those were at most 0.5 eV lower.", "As a test of the program alone, VASP made r²SCAN+rVV10 single points on the same structures for 1099 steps of smaller fragments without spin. Its barriers differed from our DFT code's by a mean 0.004 eV (0.6% of their mean size), and by at most 0.03."], "outcome": "The top is a saddle that was converged on DFT's forces, with a negative curvature along its mode. DFT relaxations from its two sides gave the structures before and after it. Those could stop at 0.05 eV/Å, so either may be a shelf and no true minimum.", "top_above_the_reactants_eV": {"rev-vdW-DF2": -0.45, "r²SCAN+rVV10": -0.5, "optB88-vdW": -0.41, "RPBE": -0.33, "range": "0.17 eV, 40% of their mean size (0.09 eV without RPBE)"}, "reaction_energy_eV": {"rev-vdW-DF2": -0.64, "r²SCAN+rVV10": -0.71, "optB88-vdW": -0.61, "RPBE": -0.45, "range": "0.26 eV, 43% of their mean size (0.10 eV without RPBE)", "signs": "agree"}, "rates": {"about": "By transition-state theory, at kT/h over the highest in free energy of the top and the two sides, with no tunnelling, diffusion or count of equivalent paths. Where two fragments meet, a constant is per site, and is to be multiplied by both coverages. The adsorbate's atoms vibrate harmonically on a rigid slab, with imaginary modes and those under 50 cm⁻¹ raised to that, which understates the entropy of what is loosely bound.", "°C": [200, 300, 400], "forward": "In every method its free energy only falls, so it's at the theory's ceiling of kT/h, about 1e13 per s.", "backward": {"rev-vdW-DF2_zero_point_change_to_the_top_eV": -0.07, "rev-vdW-DF2_prefactor_over_the_top_at_300_°C_per_s": "1.1e+12", "log10_rate_constant_per_s": {"rev-vdW-DF2": [6.2, 7.5, 8.5], "r²SCAN+rVV10": [5.4, 6.8, 7.9], "optB88-vdW": [6.4, 7.7, 8.7], "RPBE": [8.2, 9.2, 9.9], "range": [2.8, 2.4, 2.0], "range_without_RPBE": [1.0, 0.9, 0.8]}}}, "in_rev-vdW-DF2": {"apart": {"NH3*": "N to 1 Hf", "O*": "O to 1 Hf", "NH2*": "N to 2 Hf", "OH*": "O to 1 Hf"}, "along_the_path": {"before": {"eV_against_the_top_on_the_structures_mesh": -0.12, "parting_N1–H3_Å": 1.08, "forming_H3–O5_Å": 1.68, "bonded": "N to 1 Hf; O to 1 Hf"}, "top": {"eV_against_the_top_on_the_structures_mesh": 0.0, "parting_N1–H3_Å": 1.31, "forming_H3–O5_Å": 1.24, "bonded": "N to 1 Hf; O to 1 Hf"}, "after": {"eV_against_the_top_on_the_structures_mesh": -0.2, "parting_N1–H3_Å": 2.09, "forming_H3–O5_Å": 0.99, "bonded": "N to 1 Hf; O to 1 Hf"}}, "at_the_top": {"bonds_to_the_slab_Å": {"N1–Hf(s)": [2.25], "O5–Hf(s)": [1.88]}, "own_bonds_Å": {"N1–H2": 1.02, "N1–H3": 1.31, "N1–H4": 1.02, "H3–O5": 1.24}, "bader_charge_e": -1.21, "bader_charges_e": {"N1": -1.21, "H2": 0.33, "H3": 0.54, "H4": 0.33, "O5": -1.19}, "work_function_eV": {"clean": 2.87, "with_it": 3.29}, "d_band_centre_of_the_bonded_atoms_when_clean_eV": 1.44, "largest_move_of_a_slab_atom_Å": 0.43, "wavenumbers_cm-1": "948i 126 163 170 379 406 546 595 689 724 1370 1429 1528 3356 3432", "structure_Å": "N1 0.00 0.00 2.26; H2 0.67 0.57 2.78; H3 0.41 -1.24 2.32; H4 -0.88 0.06 2.78; O5 0.80 -2.40 2.14; Hf(s) -0.12 0.34 0.04; Hf(s) 0.91 -2.72 0.29"}}, "notes": ["In rev-vdW-DF2, r²SCAN+rVV10, optB88-vdW, RPBE the top lies below the reactants or the products, so the barrier is only the rise to the higher of those."], "notes_on_the_results": {"doubts": ["The minimum just before the top, with the reactants side by side, lies 0.57 eV below them apart, so the barrier from there is that much higher."]}, "run_times": ["a search for a fragment's poses with the learned potential PET-MAD (84 atoms): 91 s on 16 vCPUs (AMD EPYC).", "a search for a step's saddles with the learned potential PET-MAD (85 atoms): 450 s on 16 vCPUs (Intel Xeon).", "rev-vdW-DF2 search for a saddle and its ends in our DFT code, with the learned potential PET-MAD choosing the steps (85 atoms): 277 s on 16 vCPUs (AMD EPYC).", "rev-vdW-DF2 relaxation of a slab in our DFT code (80 atoms): 41 s on 16 vCPUs (AMD EPYC).", "rev-vdW-DF2 single point on a slab in our DFT code, with a search for lower electronic states, 3 runs (80 to 85 atoms): 29 to 457 s each on 16 vCPUs (AMD EPYC).", "r²SCAN+rVV10 single point on a slab in our DFT code, with a search for lower electronic states, 2 runs (80 to 85 atoms): 227 to 399 s each on 16 vCPUs (Intel Xeon).", "optB88-vdW single point on a slab in our DFT code, with a search for lower electronic states, 2 runs (80 to 85 atoms): 104 to 164 s each on 16 vCPUs (AMD EPYC, Intel Xeon).", "RPBE single point on a slab in our DFT code, with a search for lower electronic states, 2 runs (80 to 85 atoms): 47 to 51 s each on 16 vCPUs (AMD EPYC).", "searches for saddles and their ends with a learned potential, and not DFT (85 atoms): 15 s on one shared H100.", "rev-vdW-DF2 force constants of an adsorbate by finite differences in our DFT code (85 atoms): 614 s on 16 vCPUs (Intel Xeon)."]}